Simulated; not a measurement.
{"material": "amorphous Ti₀.₆Si₀.₄O₂ on monolayer MoSe₂", "family": "amorphous insulators on monolayer channels", "design": {"channel": "MoSe2", "host": "Ti", "guest": "Si", "share": 0.4, "nitrogen": 0}, "what": "one periodic stack of amorphous Ti₀.₆Si₀.₄O₂ and monolayer MoSe₂, with two interfaces", "formula": "Mo12Ti26H8O90Se24Si17", "method": "A stack is periodic, with one perfect trigonal prismatic sheet of 12 formula units between the two faces of a film of the insulator. The film was melted and quenched alone by the learned potential PET-MAD, with every mass set to 25 u, and four hydrogens on each face, which extra anions balance (two H₂O in an oxide). Restraints kept it within 21 Å, the anions apart, and each hydrogen on an anion near its face. That potential, with D3's dispersion, laid the sheet on the film and set the stack's height. Then r²SCAN+rVV10 relaxed its atoms for up to about eight steps at Γ, and r²SCAN at one other k-point lined up the sheet and the film's middle by the potentials at their atoms. The insulator's edges are medians over 6 cells of the glass alone, which PET-MAD quenched and r²SCAN relaxed. They are from PBE0 with 1/ε∞ of exact exchange, in one snapshot of PET-MAD's zero-point and 300 K vibrations. The sheet is cut from the 2H crystal, as r²SCAN+rVV10 relaxes that. Its edges are the free sheet's in HSE06, each moved as spin–orbit coupling moves r²SCAN's. The code is our DFT code, but for the crystal, the spin–orbit shifts and the glass's ε∞, which are VASP's.", "check_against_measurements": {"summary": "This method failed its check, against 20 barriers for holes by photoemission on MoS₂ and WS₂ of one or more layers. A change of insulator was 1.31 eV off (root mean square), where 0.5 was allowed and predicting no change gives 1.28. The values were 1.0 eV off, and the worst, one each of TiO₂ and ZnO, 2.5 eV. Three changes of channel on silica were 0.95 eV off, against 0.57. Six conduction edges by internal photoemission were from 0.4 eV too low to 1.4 eV too high. These figures are from before hydrogen was tethered to the anions in the melt. The channel's gap, which the barrier for electrons subtracts, is unchecked, as are the density, the permittivity and the bonds.", "properties": {}}, "caveats": ["The barriers rest on the dipoles of the film's faces, which the potential and the assumed amount of hydrogen set, and the standard errors leave that out. The potential feels no long-range field, and nothing keeps a film unpolarised. So a stack's barriers are for the film's middle, between faces whose own can differ by 2 eV. An insulator that is grown on a sheet may meet it quite differently, and its screening of the sheet's gap isn't included.", "A stack has a gap if r²SCAN gives it over 0.3 eV at its one k-point. The others are averaged in, and the mean is unsound if they are the majority.", "By our own rule, a cell is partly crystallised if its cations' strongest Bragg peak is over half a perfect crystal's. Glassy ones have 0.15 to 0.4 of it, and some lie between.", "The hybrid's gaps of these glasses can miss those of real films by about 2 eV either way. Silica's is 9.9 eV against a measured 8.9 (Afanas'ev and Stesmans, 2000).", "The quick quench leaves defects in some films, such as molecules of water, or silicon with under four anions."], "this_stack": {"electron_barrier_ev": 0.297, "hole_barrier_ev": 4.023, "r2scan_gap_at_one_k_point_ev": 0.867}, "mean_of_all_stacks": {"electron_barrier_ev": 0.652, "hole_barrier_ev": 3.668, "percent_with_a_gap": 93.75}, "partly_crystallised": false, "strongest_bragg_peak_of_the_cations": 0.237, "closest_pair_across_without_hydrogen": {"atoms": "Se–O", "angstrom": 2.99}, "hydrogens_on_no_anion": 0, "oxygens_with_two_or_more_hydrogens": 0, "silicons_with_under_four_anions": 0, "quench_ps": 14.7, "structure_from_learned_potential": {"lattice_angstrom": [[11.46, 0.0, 0.0], [-5.73, 9.924, 0.0], [0.0, 0.0, 26.886]], "sites_fractional": [["Mo", 0.1697, 0.6618, 0.0577], ["Se", 0.8363, 0.3289, 0.9956], ["Se", 0.8328, 0.3252, 0.1181], ["Mo", 0.3357, 0.9946, 0.0573], ["Se", 0.0019, 0.6607, 0.9971], ["Se", 0.0024, 0.6603, 0.1198], ["Mo", 0.1686, 0.1619, 0.0576], ["Se", 0.8352, 0.8273, 0.9974], ["Se", 0.8344, 0.8281, 0.1196], ["Mo", 0.3361, 0.4947, 0.0564], ["Se", 0.0021, 0.1614, 0.996], ["Se", 0.0015, 0.1619, 0.1192], ["Mo", 0.5023, 0.829, 0.0559], ["Se", 0.1686, 0.495, 0.9955], ["Se", 0.1708, 0.4951, 0.1183], ["Mo", 0.5021, 0.3278, 0.0572], ["Se", 0.1674, 0.9941, 0.9967], ["Se", 0.1699, 0.9956, 0.1191], ["Mo", 0.6689, 0.6609, 0.0578], ["Se", 0.3349, 0.3268, 0.9954], ["Se", 0.3361, 0.3295, 0.1187], ["Mo", 0.835, 0.9948, 0.0575], ["Se", 0.5038, 0.6616, 0.995], ["Se", 0.5018, 0.6626, 0.1171], ["Mo", 0.6677, 0.1602, 0.0562], ["Se", 0.3342, 0.828, 0.9951], ["Se", 0.3368, 0.8288, 0.1186], ["Mo", 0.8348, 0.4939, 0.0581], ["Se", 0.5009, 0.161, 0.9952], ["Se", 0.5028, 0.1613, 0.1186], ["Mo", 0.0019, 0.8275, 0.0585], ["Se", 0.6696, 0.495, 0.9961], ["Se", 0.6678, 0.4938, 0.1197], ["Mo", 0.0021, 0.3279, 0.0573], ["Se", 0.6707, 0.995, 0.9946], ["Se", 0.667, 0.9946, 0.1177], ["Ti", 0.0352, 0.9032, 0.6496], ["O", 0.6448, 0.3312, 0.3608], ["Ti", 0.3324, 0.0629, 0.7295], ["Si", 0.6365, 0.3298, 0.7447], ["O", 0.4191, 0.5158, 0.6979], ["O", 0.5873, 0.038, 0.5303], ["O", 0.3255, 0.5612, 0.4281], ["O", 0.7579, 0.0149, 0.4428], ["O", 0.712, 0.4103, 0.6938], ["Si", 0.7795, 0.0505, 0.3831], ["O", 0.8872, 0.8386, 0.5406], ["O", 0.7335, 0.036, 0.713], ["O", 0.1764, 0.1119, 0.3592], ["O", 0.9574, 0.9766, 0.8013], ["O", 0.5655, 0.498, 0.2946], ["O", 0.9772, 0.8024, 0.9008], ["O", 0.941, 0.6485, 0.452], ["Si", 0.325, 0.1736, 0.3831], ["O", 0.3923, 0.5222, 0.5881], ["O", 0.6917, 0.2341, 0.7672], ["O", 0.1256, 0.6459, 0.2755], ["O", 0.3935, 0.6868, 0.7691], ["O", 0.2544, 0.3785, 0.78], ["O", 0.513, 0.8029, 0.4447], ["Si", 0.7495, 0.1005, 0.6587], ["O", 0.415, 0.8346, 0.2737], ["O", 0.1365, 0.4943, 0.8375], ["Ti", 0.5128, 0.6234, 0.291], ["Si", 0.3056, 0.0062, 0.4748], ["O", 0.8745, 0.0053, 0.3561], ["O", 0.9587, 0.5802, 0.8568], ["Ti", 0.0973, 0.3364, 0.8091], ["O", 0.0027, 0.8783, 0.7172], ["O", 0.759, 0.7847, 0.4399], ["O", 0.3219, 0.5608, 0.316], ["O", 0.3191, 0.1283, 0.4405], ["O", 0.6807, 0.361, 0.5937], ["O", 0.9048, 0.0694, 0.54], ["O", 0.9927, 0.4425, 0.2124], ["Ti", 0.785, 0.147, 0.7676], ["O", 0.6596, 0.742, 0.6046], ["Ti", 0.3226, 0.5371, 0.6498], ["Ti", 0.5667, 0.6522, 0.4381], ["Si", 0.0765, 0.7249, 0.4848], ["Si", 0.9801, 0.3634, 0.3649], ["O", 0.3864, 0.3379, 0.3791], ["O", 0.6304, 0.9919, 0.3591], ["O", 0.1215, 0.3656, 0.3734], ["Ti", 0.6086, 0.4721, 0.3581], ["O", 0.9797, 0.8354, 0.3832], ["Ti", 0.0309, 0.2411, 0.5197], ["Ti", 0.5359, 0.7017, 0.5553], ["O", 0.3517, 0.0629, 0.5295], ["Si", 0.9022, 0.7125, 0.5643], ["Ti", 0.4046, 0.5347, 0.7647], ["O", 0.0268, 0.7005, 0.5418], ["O", 0.5018, 0.5888, 0.5], ["O", 0.7159, 0.0058, 0.2341], ["Ti", 0.3718, 0.367, 0.5489], ["Ti", 0.8447, 0.9313, 0.4859], ["O", 0.6761, 0.446, 0.7859], ["Ti", 0.3089, 0.4593, 0.3756], ["O", 0.1383, 0.9573, 0.5907], ["O", 0.5251, 0.3747, 0.5246], ["O", 0.0009, 0.0432, 0.4523], ["O", 0.6833, 0.1948, 0.6572], ["O", 0.5119, 0.5931, 0.3709], ["Si", 0.7494, 0.3543, 0.6447], ["Ti", 0.5975, 0.9504, 0.2861], ["O", 0.7614, 0.5839, 0.5475], ["O", 0.4537, 0.6049, 0.2266], ["O", 0.9711, 0.4024, 0.3084], ["Ti", 0.796, 0.9095, 0.5877], ["O", 0.4491, 0.7955, 0.5701], ["Si", 0.6788, 0.4225, 0.5393], ["O", 0.3378, 0.2439, 0.5953], ["O", 0.9072, 0.1915, 0.6452], ["O", 0.5515, 0.4006, 0.8746], ["O", 0.2131, 0.2984, 0.5138], ["Ti", 0.8133, 0.3165, 0.448], ["O", 0.7831, 0.0566, 0.8231], ["Si", 0.9205, 0.6973, 0.8536], ["O", 0.0057, 0.7784, 0.8046], ["Si", 0.001, 0.3474, 0.6281], ["O", 0.2766, 0.7446, 0.372], ["O", 0.6245, 0.7984, 0.2972], ["O", 0.4761, 0.2349, 0.7361], ["O", 0.9307, 0.2774, 0.4762], ["Si", 0.911, 0.0453, 0.844], ["O", 0.4057, 0.11, 0.3551], ["O", 0.2462, 0.0331, 0.6716], ["Ti", 0.5829, 0.9913, 0.4667], ["O", 0.2434, 0.7875, 0.8564], ["O", 0.3935, 0.9347, 0.4539], ["O", 0.9595, 0.2773, 0.7642], ["Ti", 0.2812, 0.7007, 0.3074], ["O", 0.6767, 0.8594, 0.5237], ["O", 0.184, 0.6741, 0.476], ["Ti", 0.8379, 0.6795, 0.4101], ["O", 0.9121, 0.4203, 0.6379], ["Ti", 0.1199, 0.6387, 0.8226], ["O", 0.5329, 0.558, 0.8082], ["O", 0.1474, 0.6676, 0.7556], ["O", 0.8607, 0.5357, 0.2607], ["O", 0.1444, 0.4165, 0.6564], ["O", 0.5968, 0.1144, 0.2908], ["Si", 0.0424, 0.9167, 0.7742], ["Si", 0.9831, 0.507, 0.2652], ["Si", 0.5254, 0.9561, 0.5828], ["O", 0.9392, 0.4438, 0.4045], ["O", 0.4366, 0.0035, 0.6125], ["O", 0.6381, 0.1548, 0.4325], ["Ti", 0.3257, 0.7298, 0.434], ["O", 0.8651, 0.9612, 0.8951], ["O", 0.9262, 0.7332, 0.6238], ["O", 0.3297, 0.6927, 0.6676], ["O", 0.3823, 0.9351, 0.7357], ["Ti", 0.5808, 0.1533, 0.354], ["O", 0.9195, 0.9656, 0.6354], ["O", 0.0364, 0.1979, 0.8531], ["O", 0.0341, 0.3459, 0.5697], ["O", 0.151, 0.8845, 0.4715], ["O", 0.7539, 0.3808, 0.4973], ["Ti", 0.0154, 0.0015, 0.387], ["O", 0.8481, 0.2134, 0.3758], ["O", 0.6705, 0.9871, 0.6144], ["Ti", 0.3155, 0.755, 0.7289], ["Si", 0.6303, 0.5085, 0.8303], ["O", 0.762, 0.6414, 0.8523], ["O", 0.648, 0.5421, 0.4275], ["O", 0.2041, 0.0205, 0.7779], ["Ti", 0.3131, 0.0681, 0.5962], ["O", 0.7881, 0.5978, 0.3502], ["H", 0.7504, 0.9461, 0.2275], ["H", 0.8361, 0.5679, 0.2903], ["H", 0.0169, 0.3737, 0.215], ["H", 0.4502, 0.6767, 0.2095], ["H", 0.2934, 0.874, 0.8404], ["H", 0.9056, 0.9058, 0.902], ["H", 0.5951, 0.355, 0.8884], ["H", 0.0727, 0.8416, 0.9063]]}, "structure_after_r2scan": {"lattice_angstrom": [[11.46, 0.0, 0.0], [-5.73, 9.924, 0.0], [0.0, 0.0, 26.886]], "sites_fractional": [["Mo", 0.1767, 0.593, 0.054], ["Se", 0.8437, 0.2592, 0.9922], ["Se", 0.8439, 0.2599, 0.1155], ["Mo", 0.3445, 0.9266, 0.0547], ["Se", 0.0105, 0.594, 0.9919], ["Se", 0.0103, 0.5946, 0.1153], ["Mo", 0.1775, 0.0935, 0.0545], ["Se", 0.8414, 0.7594, 0.9931], ["Se", 0.8432, 0.7593, 0.1161], ["Mo", 0.3434, 0.4263, 0.0537], ["Se", 0.011, 0.0932, 0.9927], ["Se", 0.0106, 0.0937, 0.1161], ["Mo", 0.5103, 0.7589, 0.0541], ["Se", 0.1768, 0.4266, 0.9919], ["Se", 0.1775, 0.427, 0.1159], ["Mo", 0.5102, 0.2593, 0.0544], ["Se", 0.1788, 0.9275, 0.993], ["Se", 0.1767, 0.9261, 0.1161], ["Mo", 0.6762, 0.5924, 0.0541], ["Se", 0.3435, 0.2593, 0.9923], ["Se", 0.344, 0.2605, 0.1161], ["Mo", 0.8435, 0.9267, 0.0544], ["Se", 0.5102, 0.593, 0.9918], ["Se", 0.5102, 0.5915, 0.1154], ["Mo", 0.6766, 0.0926, 0.0543], ["Se", 0.3441, 0.7601, 0.9925], ["Se", 0.3437, 0.7587, 0.1162], ["Mo", 0.8442, 0.4269, 0.0538], ["Se", 0.5102, 0.0926, 0.9926], ["Se", 0.5107, 0.0933, 0.1165], ["Mo", 0.0099, 0.7602, 0.0538], ["Se", 0.6766, 0.4258, 0.9923], ["Se", 0.6777, 0.4263, 0.116], ["Mo", 0.0111, 0.2602, 0.054], ["Se", 0.6769, 0.9263, 0.9924], ["Se", 0.6764, 0.9252, 0.1158], ["Ti", 0.0362, 0.9232, 0.6482], ["O", 0.6448, 0.3606, 0.3616], ["Ti", 0.3259, 0.0662, 0.7307], ["Si", 0.6318, 0.3348, 0.7494], ["O", 0.415, 0.523, 0.7013], ["O", 0.5869, 0.0543, 0.5298], ["O", 0.3261, 0.5868, 0.428], ["O", 0.7568, 0.0391, 0.444], ["O", 0.7052, 0.4218, 0.6992], ["Si", 0.7781, 0.0752, 0.3842], ["O", 0.8911, 0.8621, 0.5395], ["O", 0.7301, 0.0485, 0.7134], ["O", 0.1756, 0.1388, 0.3586], ["O", 0.9583, 0.0094, 0.794], ["O", 0.562, 0.5268, 0.2943], ["O", 0.9921, 0.8054, 0.8977], ["O", 0.939, 0.6735, 0.452], ["Si", 0.3232, 0.1999, 0.3833], ["O", 0.3953, 0.5382, 0.5907], ["O", 0.6971, 0.2448, 0.7683], ["O", 0.1267, 0.6611, 0.2707], ["O", 0.3764, 0.6871, 0.7752], ["O", 0.2624, 0.3806, 0.7851], ["O", 0.5115, 0.8291, 0.4447], ["Si", 0.7461, 0.1174, 0.6601], ["O", 0.4117, 0.8648, 0.2751], ["O", 0.1378, 0.489, 0.8406], ["Ti", 0.5146, 0.6565, 0.2893], ["Si", 0.3037, 0.031, 0.4749], ["O", 0.8705, 0.0278, 0.3565], ["O", 0.9624, 0.5895, 0.8474], ["Ti", 0.1002, 0.3318, 0.8133], ["O", 0.9951, 0.8946, 0.714], ["O", 0.7587, 0.8099, 0.4392], ["O", 0.3255, 0.5888, 0.3146], ["O", 0.3138, 0.1523, 0.4407], ["O", 0.6845, 0.3916, 0.5986], ["O", 0.9032, 0.0915, 0.5397], ["O", 0.997, 0.4466, 0.2154], ["Ti", 0.7881, 0.1555, 0.7698], ["O", 0.6639, 0.762, 0.6058], ["Ti", 0.3224, 0.5476, 0.6529], ["Ti", 0.5677, 0.6767, 0.4382], ["Si", 0.0753, 0.7478, 0.4848], ["Si", 0.9781, 0.3908, 0.367], ["O", 0.3855, 0.3646, 0.3794], ["O", 0.6287, 0.02, 0.3612], ["O", 0.1227, 0.3975, 0.3729], ["Ti", 0.6078, 0.5005, 0.3573], ["O", 0.9822, 0.8594, 0.382], ["Ti", 0.0295, 0.2666, 0.5238], ["Ti", 0.5375, 0.719, 0.5564], ["O", 0.3552, 0.0903, 0.5293], ["Si", 0.9016, 0.7338, 0.5634], ["Ti", 0.4024, 0.5424, 0.7684], ["O", 0.0238, 0.7169, 0.5416], ["O", 0.5017, 0.6129, 0.4998], ["O", 0.7026, 0.0305, 0.2319], ["Ti", 0.3676, 0.3809, 0.5535], ["Ti", 0.8471, 0.9566, 0.4859], ["O", 0.6627, 0.4422, 0.7928], ["Ti", 0.3105, 0.4878, 0.3746], ["O", 0.1414, 0.9703, 0.5888], ["O", 0.5237, 0.3954, 0.5289], ["O", 0.0002, 0.062, 0.451], ["O", 0.6798, 0.2116, 0.6575], ["O", 0.5128, 0.6218, 0.3711], ["Si", 0.7474, 0.3736, 0.6493], ["Ti", 0.5949, 0.978, 0.2863], ["O", 0.7585, 0.6075, 0.5471], ["O", 0.464, 0.6506, 0.2254], ["O", 0.9599, 0.432, 0.3124], ["Ti", 0.797, 0.9283, 0.5878], ["O", 0.4501, 0.8121, 0.5708], ["Si", 0.6785, 0.4451, 0.5431], ["O", 0.3319, 0.2584, 0.5997], ["O", 0.9045, 0.2092, 0.6478], ["O", 0.5212, 0.4094, 0.8763], ["O", 0.2092, 0.3178, 0.5179], ["Ti", 0.8134, 0.34, 0.4516], ["O", 0.7761, 0.064, 0.8262], ["Si", 0.9169, 0.7019, 0.8514], ["O", 0.9674, 0.7868, 0.8005], ["Si", 0.9987, 0.3663, 0.6327], ["O", 0.2713, 0.7668, 0.3707], ["O", 0.6254, 0.8311, 0.3004], ["O", 0.4721, 0.2352, 0.7395], ["O", 0.9329, 0.3005, 0.4782], ["Si", 0.9048, 0.0491, 0.844], ["O", 0.4061, 0.138, 0.3558], ["O", 0.2444, 0.0441, 0.6714], ["Ti", 0.5788, 0.0148, 0.4651], ["O", 0.2367, 0.7848, 0.8591], ["O", 0.3907, 0.9606, 0.4524], ["O", 0.9653, 0.2801, 0.7674], ["Ti", 0.2788, 0.724, 0.3056], ["O", 0.6782, 0.8766, 0.5254], ["O", 0.1833, 0.6984, 0.4747], ["Ti", 0.8378, 0.7059, 0.4093], ["O", 0.9108, 0.4392, 0.6447], ["Ti", 0.1265, 0.6352, 0.8233], ["O", 0.5446, 0.5809, 0.8067], ["O", 0.1412, 0.6736, 0.7563], ["O", 0.8615, 0.556, 0.2562], ["O", 0.1429, 0.4299, 0.6603], ["O", 0.603, 0.1464, 0.2932], ["Si", 0.0292, 0.9289, 0.7717], ["Si", 0.9812, 0.5231, 0.2633], ["Si", 0.5268, 0.9732, 0.5825], ["O", 0.9369, 0.4674, 0.4084], ["O", 0.4365, 0.0193, 0.6121], ["O", 0.6395, 0.1835, 0.4335], ["Ti", 0.3239, 0.7535, 0.4323], ["O", 0.8555, 0.9401, 0.8879], ["O", 0.9238, 0.7533, 0.6229], ["O", 0.3296, 0.7032, 0.6691], ["O", 0.3779, 0.9398, 0.7356], ["Ti", 0.5824, 0.1833, 0.3557], ["O", 0.93, 0.9945, 0.6326], ["O", 0.0297, 0.1977, 0.8593], ["O", 0.0293, 0.3702, 0.5737], ["O", 0.1491, 0.9085, 0.4737], ["O", 0.7536, 0.4001, 0.5023], ["Ti", 0.0138, 0.0245, 0.3854], ["O", 0.8514, 0.2385, 0.3781], ["O", 0.6709, 0.0063, 0.6145], ["Ti", 0.3095, 0.7594, 0.731], ["Si", 0.6217, 0.5145, 0.8351], ["O", 0.7577, 0.632, 0.861], ["O", 0.6475, 0.5665, 0.4273], ["O", 0.1929, 0.0203, 0.7768], ["Ti", 0.3133, 0.0837, 0.5968], ["O", 0.7866, 0.6256, 0.3491], ["H", 0.736, 0.9729, 0.2203], ["H", 0.8333, 0.5866, 0.2851], ["H", 0.9242, 0.3577, 0.2074], ["H", 0.452, 0.7108, 0.2037], ["H", 0.3333, 0.8405, 0.8588], ["H", 0.9139, 0.906, 0.8988], ["H", 0.5605, 0.3997, 0.9067], ["H", 0.0877, 0.8381, 0.9006]]}, "definitions": "The barrier for holes is the channel's valence edge less the insulator's, and that for electrons is the insulator's conduction edge less the channel's. By our own rule, the glass's valence edge passes over one filled level for every 20 anions, which in oxides usually puts it 0.2 to 0.7 eV under the highest, and with nitrogen can put it further. Its conduction edge passes over up to as many empty levels that are spread over fewer than ten atoms.", "run_times": ["r²SCAN and HSE06 on the channel in our DFT code, 2 runs (3 to 12 atoms): 10 to 58 s each on 16 vCPUs (AMD EPYC).", "melt, quench and vibrations of the glass with PET-MAD, 6 runs (105 atoms): 3,016 to 3,149 s each on 4 vCPUs (AMD EPYC).", "r²SCAN relaxation of the glass in our DFT code, 6 runs (105 atoms): 225 to 812 s each on 16 vCPUs (AMD EPYC, Intel Xeon).", "levels of the glass in our DFT code, once with HSE06 and twice with dielectric-dependent PBE0, 6 runs (105 atoms): 251 to 456 s each on 16 vCPUs (AMD EPYC, Intel Xeon).", "melt and quench of the film with PET-MAD, 16 runs (141 atoms): 1,020 to 3,281 s each on 4 vCPUs (AMD EPYC, Intel Xeon).", "relaxation of the sheet on the film with PET-MAD and D3, 16 runs (177 atoms): 425 to 999 s each on 4 vCPUs (AMD EPYC).", "r²SCAN+rVV10 relaxation of the stack in our DFT code, 16 runs (177 atoms): 89 to 363 s each on 16 vCPUs (AMD EPYC, Intel Xeon)."]}